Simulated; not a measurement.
{"formula": "CaZrO3", "space_group": "Pbam", "property": "band gap under pressure", "method": {"name": "r²SCAN, from cells of slightly less and more volume with the shape and atoms relaxed, at 0 K", "program": "dft", "known_error": "In our tests of r²SCAN on nine mostly stiff crystals without moments, the gap's dE/d ln V was on average 1.0 eV from the measured one and its dE/dP 7 meV per GPa, though a soft crystal's error per GPa can be many times that."}, "notes": ["The remaining notes are on the crystal's structure and ground state.", "The gap in r²SCAN is typically 20 to 30% too narrow, by our tests."], "values": {"gap_slope_with_pressure_meV_per_GPa": 21.1, "gap_slope_with_log_volume_eV": -3.42, "least_direct_gap_slope_with_log_volume_eV": -3.47, "hydrostatic_bulk_modulus_GPa": 162}, "measured": ["Measured on CaZrO3 (GdFeO3-type perovskite, Pnma): bulk modulus 154 GPa (isothermal, from high-pressure compression).", "Measured on CaZrO3 (Pnma): bulk modulus 154 GPa."], "structure": {"cell": {"a": 5.755, "b": 11.332, "c": 8.026}, "sites": [["Ca", "4g", 0.2119, 0.1371, 0], ["Ca", "4h", 0.2447, 0.1119, 0.5], ["Zr", "8i", 0.2421, 0.3746, 0.2502], ["O", "4e", 0, 0, 0.3108], ["O", "4f", 0, 0.5, 0.32], ["O", "4g", 0.2316, 0.932, 0], ["O", "4h", 0.2462, 0.8166, 0.5], ["O", "8i", 0.0233, 0.7413, 0.1851]], "relaxed_in": "r²SCAN", "starting_structure": "a calculated one from the Alexandria database"}, "ground_state": {"method": "r²SCAN", "program": "dft", "energy_above_hull_meV_per_atom": 27, "band_gap_eV": 4.3, "magnetic_order": "none"}, "notes_on_the_results": {"notes": ["With 2% less and more volume (steps of 0.02 in ln V), and the shape and atoms relaxed, the pressure changes by +3.36 and −3.13 GPa, which is a bulk modulus of 162 GPa. Each 1% of volume changes a by 0.37%, b by 0.26% and c by 0.37%.", "The r²SCAN gap changes by +72 meV when squeezed and by −65 meV when stretched, so dE/d ln V is −3.42 eV and dE/dP is 21.1 meV per GPa.", "The least direct gap changes by +74 meV when squeezed and by −65 meV when stretched, so its dE/d ln V is −3.47 eV and its dE/dP is 21.4 meV per GPa.", "The remaining notes are on the crystal's structure and ground state.", "The crystal lies 27 meV per atom above another structure of this formula, a measured one (COD 1532747) in space group Pnma."]}, "run_times": {"this_property": ["r²SCAN relaxation in a fixed cell, 6 runs (40 atoms, 80 k-points): from 20 s (2 steps) to 65 s (4 steps) on 16 vCPUs (Intel Xeon), summing to 5.2 min.", "r²SCAN single point with band energies, 3 runs (40 atoms, 16 k-points, bands at 33 k-points): 11 to 34 s each on 16 vCPUs, summing to 62 s.", "Together these used 1.7 vCPU-hours."]}}